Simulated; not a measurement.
{"formula": "Ba2PdO2F2", "space_group": "I4/mmm", "property": "surface energy and work function", "of": {"face": "(1 0 3)", "termination": "half a plane of O, with F at 0.78 Å beneath it as cut"}, "method": {"name": "r²SCAN on a slab", "program": "dft", "known_error": "In our r²SCAN tests on four faces of Fe and Ni, work functions were 0.25 to 1.0 eV too low, and Fe's mean surface energy matched measurement; other magnets' are untested."}, "notes": ["The slab was started in the crystal's magnetic order, and no other was tried at the face.", "The surface stress is rough: in our test on one face of a metal, it went from 0.8 to 1.9 N/m with the mesh and the thickness.", "The cut leaves half of one plane on each side, and a face that ends in a whole plane can have very different values.", "The cut breaks 10.2 Ba–O (2.81 Å), 5.1 Ba–F (2.63 Å) and 2.6 Pd–O (2.08 Å) bonds per nm², for the two new faces together.", "The slab is bare and stoichiometric. A learned potential (PET-OMat) chose its cut and starting positions, from which r²SCAN relaxed it. A reconstruction may have been missed, and no other thickness was tried.", "The remaining notes are on the crystal's structure and ground state.", "Without a U, r²SCAN can turn an insulating oxide or halide with moments into a metal.", "r²SCAN can give a metal moments that are too large, or that the real one lacks, and can choose the wrong order."], "structure": {"cell": {"a": 4.158, "c": 14.028}, "sites": [["Ba", "4e", 0, 0, 0.3653], ["Pd", "2a", 0, 0, 0], ["O", "4c", 0, 0.5, 0], ["F", "4d", 0, 0.5, 0.25]], "relaxed_in": "r²SCAN", "starting_structure": "a measured one from the Crystallography Open Database", "slab": {"atoms": 56, "thickness_A": 12.4, "surface_cell": {"a": 8.32, "b": 9.61, "gamma": 102.5}}}, "values": {"surface_energy_J_per_m2": 0.67, "work_function_eV": 4.23, "tensile_surface_stress_averaged_over_directions_N_per_m": 0.8, "outer_atoms_move_out_from_slab_middle_A": {"O": -0.46}}, "ground_state": {"method": "r²SCAN", "program": "dft", "energy_above_hull_meV_per_atom": 66, "magnetic_order": "ferromagnetic", "kind_of_order_is_decided_in_this_method": false}, "notes_on_the_results": {"notes": ["Another cut of this face gives 0.72 J/m², as the mean of its two sides."]}, "run_times": {"this_property": ["The learned potential PET-OMat, first guess at the structure, which DFT may not use (7 atoms): 7 s on 4 vCPUs (Intel Xeon).", "The learned potential PET-OMat, screening and relaxations of candidate slabs, 3 runs (at most 96 atoms): from 44 s (1 face) to 4.5 min (13 faces) on 16 vCPUs, summing to 6.2 min.", "r²SCAN relaxation in a fixed cell, 7 runs (spin-polarised, cell with vacuum): from 45 s (14 atoms, 81 k-points, 6 steps) to 5.0 min (56 atoms, 20 k-points, 9 steps) on 16 vCPUs (AMD EPYC), summing to 18 min.", "r²SCAN single point, 16 runs: from 28 s (14 atoms, 884 k-points) to 4.2 min (42 atoms, 52 k-points, spin-polarised, cell with vacuum) on 16 vCPUs (AMD EPYC), summing to 26 min.", "r²SCAN single point (7 atoms, 1,690 k-points): 60 s on 4 vCPUs (AMD EPYC).", "Together these used 13 vCPU-hours.", "These runs were for 5 cuts of its faces together."]}}